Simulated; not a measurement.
{"formula": "Pb4LuSb3O13", "space_group": "R3m", "property": "refractive index and optical absorption", "method": {"name": "r²SCAN by independent particles, moved to HSE06's gap, without excitons, local fields, phonons or spin–orbit coupling", "program": "dft", "known_error": "In our tests on 54 crystals with direct gaps over 1.2 eV, it missed the refractive index measured below the gap by 3% on average, while Abbe numbers were about a quarter too high, and absorption near the edge was often only half the measured."}, "notes": ["If p, d or f levels of Pb and Sb form a band edge, spin–orbit coupling mixes them, which can brighten a weak or forbidden transition, though not one that parity forbids, and can shrink the spread between polarisations.", "r²SCAN puts lutetium's filled 4f level too high, so it may form the valence top here or mix into it, where a real crystal's doesn't.", "The onsets share the error of HSE06's gap. In our tests on 31 oxides and halides of Zn, Cd, Ga, In, Ge, Sn or Sb, HSE06's gap was nearly always narrower than the measured one, by 0.55 eV on average.", "Coordinates of k are in the reciprocal axes of the conventional cell.", "The remaining notes are on the crystal's structure and ground state.", "The gap in r²SCAN is typically 20 to 30% too narrow, by our tests.", "With spin–orbit coupling a gap in r²SCAN is usually too narrow, so it needn't be nearer the real one than the gap without."], "caution": "Some of these results are doubtful; see the notes after them.", "values": {"refractive_index_at_long_wavelengths": 2.18, "electronic_permittivity": 4.77, "refractive_index_at_589_nm": 2.27, "refractive_index_at_589_nm_by_polarisation": {"across c": 2.26, "along c": 2.28}, "birefringence_at_long_wavelengths": 0.012, "birefringence_at_589_nm": 0.016, "abbe_number": null, "onset_of_direct_absorption_at_1_per_μm_eV": 3.06, "onset_above_band_gap_eV": 0.59, "onset_of_direct_absorption_at_10_per_μm_eV": 4.17, "direct_absorption_at_589_nm_per_μm": 0, "efficiency_of_an_ideal_solar_cell_0.5_μm_thick_by_direct_absorption_percent": 2.8}, "structure": {"cell": {"a": 7.536, "c": 18.54}, "sites": [["Pb", "3a", 0, 0, 0], ["Pb", "9b", 0.166, 0.834, 0.8306], ["Lu", "3a", 0, 0, 0.4973], ["Sb", "9b", 0.1672, 0.8328, 0.3305], ["O", "3a", 0, 0, 0.8768], ["O", "9b", 0.1308, 0.8692, 0.6807], ["O", "9b", 0.1444, 0.8556, 0.4348], ["O", "9b", 0.1921, 0.8079, 0.2272], ["O", "9b", 0.2019, 0.7981, 0.9797]], "relaxed_in": "r²SCAN", "starting_structure": "a guess, made by putting other elements into another crystal's structure, and relaxing or resizing it with learned potentials"}, "ground_state": {"method": "r²SCAN", "program": "dft", "energy_above_hull_meV_per_atom": 0, "magnetic_order": "none"}, "notes_on_the_results": {"notes": ["Every transition is moved up by 0.70 eV, which makes the least direct gap 3.06 eV, as in HSE06. The band gap in HSE06 is 2.47 eV, and without phonons nothing is absorbed between the two.", "The transition across r²SCAN's least direct gap, at a point near k = (0.05, 0.03, 0.01), is weak: its Kane energy 2|p|²/m is 0.95 eV, as a mean over polarisations (1.4 across c and 0.06 along c). That is summed over the 2 transitions within about 0.03 eV of the lowest. No transition at that point up to 3.0 eV higher has a mean Kane energy of 1 eV.", "Some polarisation reaches 1 per μm at 3.06 eV, and at 3.23 eV all of them do, a spread of 0.17 eV. By axis, it is first reached at 3.06 eV across c and 3.23 eV along c.", "Up to 10 eV, the mean ε₂, smoothed by 0.1 eV, has peaks of 6.1 at 6.6 eV and 5.0 at 8.7 eV.", "The mean index rises by 0.0704 from 656 to 486 nm, for an Abbe number of 18.0, which doesn't count, since with phonons the crystal would absorb some of that light across its indirect gap.", "Sunlight (AM1.5G) offers 6.6 mA/cm² above the band gap of 2.47 eV, of which a film 500 nm thick on a mirror, with no reflection at its front, absorbs 1.4 by direct transitions. With only the radiative loss of a perfect absorber with that gap, a film's efficiency would be 2.8%. With so indirect a gap a real film also absorbs with a phonon's help, as silicon does, and could be far more efficient.", "Spin–orbit coupling, which is left out, narrows the least direct gap by 0.13 eV, and may move the onsets by as much."]}, "run_times": {"this_property": ["HSE06 single point with band energies (21 atoms, 3×3×3 k-mesh, bands at 4 k-points): 67 s on 16 vCPUs (Intel Xeon).", "r²SCAN single point with independent-particle optics (21 atoms, 4×4×4 k-mesh, 172 bands, k·p interpolation between the k-points): 2.6 min on 4 vCPUs (Intel Xeon).", "r²SCAN single point with independent-particle optics (21 atoms, 4×4×4 k-mesh, 1 k-point for the optics, 36 empty bands): 70 s on 4 vCPUs (Intel Xeon).", "Together these used 33 vCPU-minutes."]}}